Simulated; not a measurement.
{"formula": "Pb3(PO4)2", "space_group": "C2/c", "property": "band gap", "method": {"name": "HSE06, without phonons or spin–orbit coupling, but for the values that name the coupling", "program": "dft", "known_error": "In our tests on 56 compounds of Tl, Pb or Bi, HSE06 without spin–orbit coupling missed the measured gap by 0.5 eV on average, and was usually too wide."}, "notes": ["The change that spin–orbit coupling makes to the gap is from HSE06 made self-consistent with it.", "In our tests on 16 gaps under 4 eV, HSE06 with the coupling was 0.2 eV narrower than measured on average, and it can be 1 eV narrower in an ionic crystal.", "Coordinates of k are in the reciprocal axes of the conventional cell."], "structure": {"cell": {"a": 11.008, "b": 8.802, "c": 8.897, "beta": 113.11}, "sites": [["Pb", "4e", 0, 0.0869, 0.25], ["Pb", "8f", 0.1474, 0.4538, 0.9389], ["P", "8f", 0.2133, 0.2017, 0.6994], ["O", "8f", 0.134, 0.3022, 0.2374], ["O", "8f", 0.1589, 0.0817, 0.5612], ["O", "8f", 0.1579, 0.3609, 0.6429], ["O", "8f", 0.1734, 0.157, 0.8429]], "relaxed_in": "r²SCAN", "starting_structure": "a measured one from the Crystallography Open Database"}, "values": {"band_gap_eV": 4.64, "gap_type": "direct", "valence_top_at": "zone-boundary point k = (1, 0, 0)", "conduction_bottom_at": "zone-boundary point k = (1, 0, 0)", "least_direct_gap_eV": 4.64, "band_gap_with_spin_orbit_eV": 4.36, "least_direct_gap_with_spin_orbit_eV": 4.36}, "ground_state": {"method": "r²SCAN", "program": "dft", "energy_above_hull_meV_per_atom": 0, "band_gap_eV": 3.86, "band_gap_with_spin_orbit_eV": 3.57, "magnetic_order": "none"}, "run_times": {"this_property": ["HSE06 single point with band energies (26 atoms, 18 k-points, bands at 4 k-points): 28 s on 16 vCPUs (AMD EPYC).", "HSE06 single point (26 atoms, 12 k-points): 16 s on 16 vCPUs (AMD EPYC).", "HSE06+SOC single point (26 atoms, 12 k-points): 93 s on 16 vCPUs (AMD EPYC).", "Together these used 37 vCPU-minutes."]}}